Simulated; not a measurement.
{"fragment": "cyclo[CH(SiCl)CHCHCHCH]", "formula": "SiC5H5Cl", "face": "NiSi(111)", "about": "Part of a network of reactions for the thermal atomic layer deposition of NiSi on itself. The slab was cut from the crystal at rev-vdW-DF2's lattice (a = 5.156, b = 3.364, c = 5.600 Å), and is 8.2 Å thick, with its lowest 57% of atoms held and Ni and Si outermost. In rev-vdW-DF2 it had the lowest surface energy, by only 1 to 3%, of 39 endings of 9 low-index faces that aren't polar, each in its smallest cell, at chemical potentials midway between those of the film's equilibria with its two neighbouring solids. In rev-vdW-DF2's tests of this slab with Cl, CO and an adatom, a finer k-mesh than the energies' moved an energy of adsorption by up to 0.01 eV (0.8%), a wider cell (where the site was the same) by 0.009 eV (0.7%), and more held layers by 0.03 eV (2.3%), where the percentages are of those energies' mean size.", "method": "Plane-wave PAW DFT. rev-vdW-DF2 made the structures and vibrations, from starts that learned potentials proposed, and r²SCAN+rVV10, optB88-vdW and RPBE are single points on those structures. optB88-vdW is close kin to rev-vdW-DF2, so their agreement shows little, and RPBE has no dispersion, so it binds large fragments too weakly. A star marks what is adsorbed. Each fragment is alone in its cell on a clean face, where a film that grows is crowded and rough. Energies are electronic, with no zero-point energy unless they say so. The slab is Ni42Si48, with its lowest 51 atoms held, in a cell of 1.16 nm² by 25 Å, with a dipole correction. Its k-mesh is 2×2 shifted for structures and 3×3 shifted for energies, which are extrapolated from a Gaussian smearing of 0.2 eV. Each energy had a search for lower electronic states. rev-vdW-DF2's also tested for a magnet, and the other methods have spin only where it found one. Free molecules and solids were relaxed in rev-vdW-DF2 too, in cells and meshes of their own, and each method has one cutoff for them and the slab. Atoms count as bonded within 1.22 times the sum of their covalent radii plus 0.1 Å, and hollows of different stacking aren't told apart. Wavenumbers are with the slab held still, so by the reduced mass the stretch of a bond to one of its atoms is too low, by up to about half where that atom is much the lighter.", "search": "The learned potential PET-MAD relaxed 112 starts, which were made by docking it at random sites. It then tried 96 changes to the lowest. Another learned potential relaxed 144 more starts. DFT relaxed 5 of the proposed structures.", "known_errors": ["Against 9 binding energies of H, O and small molecules on Ru, Rh and Ir, derived from measurements, the mean absolute error was 0.33 eV (29% of the mean size) in rev-vdW-DF2, 0.49 (43%) in r²SCAN+rVV10, 0.33 (29%) in optB88-vdW and 0.29 (25%) in RPBE. In rev-vdW-DF2, all of them were too strong. RPBE's error is mostly that of NH₃ and two alkanes, which it binds too weakly or not at all. In rev-vdW-DF2, 7 differences between them of over 0.2 eV (0.61 on average) were 25% off, and 100% had the right sign. So rev-vdW-DF2 missed our pass mark (0.2 eV and 25%, with differences under 50% off and 85% right in sign). Trends between faces are barely tested. No measured case had a halogen, a precursor or a large ligand, or was on Mo or a compound.", "A random 75 early fragments were searched again, about three times as hard and from another seed. In rev-vdW-DF2 that found a state over 0.1 eV lower (3% of a mean formation energy) in 6 of them, by at most 0.8 eV. The larger ones among them had had about 50 to 65 starts on PET-MAD, where later ones have 112."], "first_starts_that_became_something_else_on_PET-MAD": {"[Cl][Si]1[CH]2[CH][CH][CH][CH]21*": 20, "(Cp)* + SiCl*": 2, "cyclo[CH(Si)CHCHCHCH]* + Cl*": 1, "[CH]1[CH][CH]2[Si][CH]2[CH]1* + Cl*": 1, "others": 1}, "formation_energy_eV": {"reaction": "HCl(g) + SiH4(g) + 5 CH4(g) → cyclo[CH(SiCl)CHCHCHCH]* + 10 H2(g)", "rev-vdW-DF2": 3.2, "r²SCAN+rVV10": 3.68, "optB88-vdW": 3.33, "RPBE": 5.42, "range": "2.22 eV, 57% of their mean size (0.48 eV without RPBE)", "signs": "agree"}, "in_rev-vdW-DF2": {"bonded": "Si to 1 Ni and 2 Si; C to 1 Si (×3); C to 1 Ni", "bonds_to_the_slab_Å": {"Si2–Ni(s)": [2.25], "Si2–Si(s)": [2.39, 2.9], "C5–Si(s)": [1.94], "C7–Si(s)": [1.97], "C9–Si(s)": [1.92], "C11–Ni(s)": [2.09]}, "own_bonds_Å": {"Cl1–Si2": 2.09, "Si2–C3": 1.93, "C3–C5": 1.54, "C5–C7": 1.55, "C7–C9": 1.55, "C3–C11": 1.54, "C9–C11": 1.55}, "bader_charge_e": -1.72, "bader_charges_e": {"Cl1": -0.75, "Si2": 1.5, "C3": -0.62, "C5": -0.6, "C7": -0.57, "C9": -0.61, "C11": -0.17}, "work_function_eV": {"clean": 4.92, "with_it": 4.61}, "d_band_centre_of_the_bonded_atoms_when_clean_eV": -1.96, "largest_move_of_a_slab_atom_Å": 0.47, "poses_and_their_eV_above_it_on_the_structures_mesh": [["Si to 1 Ni and 2 Si; C to 1 Si (×3); C to 1 Ni", 0.0], ["Si to 1 Ni and 2 Si; C to 1 Si (×3); C to 1 Ni and 1 Si", 0.01], ["Si to 1 Ni and 2 Si; C to 1 Si (×3); C to 1 Ni", 0.17], ["Si to 1 Ni and 3 Si; C to 1 Si (×2)", 0.23], ["Si to 1 Ni and 1 Si; C to 1 Si (×2)", 0.36]], "structure_Å": "Cl1 0.00 0.00 2.99; Si2 -1.28 0.91 1.61; C3 -1.77 2.66 2.24; H4 -1.94 2.67 3.34; C5 -3.00 3.10 1.44; H6 -3.94 2.60 1.70; C7 -3.07 4.64 1.53; H8 -3.68 4.99 2.38; C9 -1.58 5.07 1.72; H10 -1.45 5.74 2.59; C11 -0.77 3.74 1.80; H12 0.15 3.81 2.38; Ni(s) -0.83 0.92 -0.59; Si(s) -2.38 2.73 -0.36; Si(s) -2.54 -0.53 0.18; Si(s) -3.96 5.20 -0.14; Si(s) -0.90 5.70 0.05; Ni(s) -0.17 3.44 -0.18"}, "run_times": ["a search for a fragment's poses with the learned potential PET-MAD (102 atoms): 874 s on 16 vCPUs (AMD EPYC).", "relaxations with a learned potential, and not DFT (102 atoms): 12 s on one shared H100.", "rev-vdW-DF2 relaxation of a slab, 6 runs (90 to 102 atoms): 40 to 254 s each on 16 vCPUs (AMD EPYC, Intel Xeon).", "rev-vdW-DF2 single point on a slab, with a search for lower electronic states, 4 runs (90 to 102 atoms): 27 to 441 s each on 16 vCPUs (AMD EPYC).", "r²SCAN+rVV10 single point on a slab, with a search for lower electronic states, 2 runs (90 to 102 atoms): 126 to 259 s each on 16 vCPUs (AMD EPYC).", "optB88-vdW single point on a slab, with a search for lower electronic states, 2 runs (90 to 102 atoms): 44 to 64 s each on 16 vCPUs (AMD EPYC).", "RPBE single point on a slab, with a search for lower electronic states, 2 runs (90 to 102 atoms): 29 to 83 s each on 16 vCPUs (AMD EPYC).", "rev-vdW-DF2 force constants of an adsorbate by finite differences in the DFT code, 2 runs (102 atoms): 728 to 773 s each on 16 vCPUs (AMD EPYC)."]}